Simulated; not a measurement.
{"material": "amorphous Sc₀.₆La₀.₄O₁.₅ on monolayer MoS₂", "family": "amorphous insulators on monolayer channels", "design": {"channel": "MoS2", "host": "Sc", "guest": "La", "share": 0.4, "nitrogen": 0}, "what": "one periodic stack of amorphous Sc₀.₆La₀.₄O₁.₅ and monolayer MoS₂, with two interfaces", "formula": "La18Mo12Sc26H8O70S24", "method": "A stack is periodic, with one perfect trigonal prismatic sheet of 12 formula units between the two faces of a film of the insulator. The film was melted and quenched alone by the learned potential PET-MAD, with every mass set to 25 u, and four hydrogens on each face, which extra anions balance (two H₂O in an oxide). Restraints kept it within 21 Å, the anions apart, and each hydrogen on an anion near its face. That potential, with D3's dispersion, laid the sheet on the film and set the stack's height. Then r²SCAN+rVV10 relaxed its atoms for up to about eight steps at Γ, and r²SCAN at one other k-point lined up the sheet and the film's middle by the potentials at their atoms. The insulator's edges are medians over 6 cells of the glass alone, which PET-MAD quenched and r²SCAN relaxed. They are from PBE0 with 1/ε∞ of exact exchange, in one snapshot of PET-MAD's zero-point and 300 K vibrations. The sheet is cut from the 2H crystal, as r²SCAN+rVV10 relaxes that. Its edges are the free sheet's in HSE06, each moved as spin–orbit coupling moves r²SCAN's. The code is our DFT code, but for the crystal, the spin–orbit shifts and the glass's ε∞, which are VASP's.", "check_against_measurements": {"summary": "This method failed its check, against 20 barriers for holes by photoemission on MoS₂ and WS₂ of one or more layers. A change of insulator was 1.31 eV off (root mean square), where 0.5 was allowed and predicting no change gives 1.28. The values were 1.0 eV off, and the worst, one each of TiO₂ and ZnO, 2.5 eV. Three changes of channel on silica were 0.95 eV off, against 0.57. Six conduction edges by internal photoemission were from 0.4 eV too low to 1.4 eV too high. These figures are from before hydrogen was tethered to the anions in the melt. The channel's gap, which the barrier for electrons subtracts, is unchecked, as are the density, the permittivity and the bonds.", "properties": {}}, "caveats": ["The barriers rest on the dipoles of the film's faces, which the potential and the assumed amount of hydrogen set, and the standard errors leave that out. The potential feels no long-range field, and nothing keeps a film unpolarised. So a stack's barriers are for the film's middle, between faces whose own can differ by 2 eV. An insulator that is grown on a sheet may meet it quite differently, and its screening of the sheet's gap isn't included.", "A stack has a gap if r²SCAN gives it over 0.3 eV at its one k-point. The others are averaged in, and the mean is unsound if they are the majority.", "By our own rule, a cell is partly crystallised if its cations' strongest Bragg peak is over half a perfect crystal's. Glassy ones have 0.15 to 0.4 of it, and some lie between.", "The hybrid's gaps of these glasses can miss those of real films by about 2 eV either way. Silica's is 9.9 eV against a measured 8.9 (Afanas'ev and Stesmans, 2000).", "The quick quench leaves defects in some films, such as molecules of water, or silicon with under four anions."], "this_stack": {"electron_barrier_ev": 3.211, "hole_barrier_ev": 0.319, "r2scan_gap_at_one_k_point_ev": 1.488}, "mean_of_all_stacks": {"electron_barrier_ev": 3.569, "hole_barrier_ev": -0.037, "percent_with_a_gap": 100.0}, "partly_crystallised": false, "strongest_bragg_peak_of_the_cations": 0.347, "closest_pair_across_without_hydrogen": {"atoms": "S–O", "angstrom": 3.04}, "hydrogens_on_no_anion": 0, "oxygens_with_two_or_more_hydrogens": 0, "quench_ps": 13.8, "structure_from_learned_potential": {"lattice_angstrom": [[11.0, 0.0, 0.0], [-5.5, 9.526, 0.0], [0.0, 0.0, 24.829]], "sites_fractional": [["Mo", 0.1829, 0.6672, 0.0591], ["S", 0.85, 0.3323, 0.999], ["S", 0.8515, 0.3358, 0.1237], ["Mo", 0.3495, 0.9998, 0.0606], ["S", 0.0144, 0.6657, 0.9964], ["S", 0.0171, 0.6687, 0.122], ["Mo", 0.1828, 0.1679, 0.0597], ["S", 0.8492, 0.8356, 0.9966], ["S", 0.8486, 0.8335, 0.1208], ["Mo", 0.3488, 0.501, 0.0593], ["S", 0.0161, 0.1696, 0.9971], ["S", 0.0163, 0.1679, 0.1224], ["Mo", 0.5157, 0.8338, 0.0594], ["S", 0.1817, 0.5001, 0.997], ["S", 0.1839, 0.5027, 0.1221], ["Mo", 0.5154, 0.3348, 0.0614], ["S", 0.1845, 0.0009, 0.9974], ["S", 0.1817, 0.0003, 0.1222], ["Mo", 0.681, 0.6668, 0.0592], ["S", 0.3507, 0.3342, 0.9974], ["S", 0.3475, 0.3351, 0.1227], ["Mo", 0.8492, 0.002, 0.0595], ["S", 0.5149, 0.6671, 0.9966], ["S", 0.5151, 0.6674, 0.1219], ["Mo", 0.6847, 0.1667, 0.0618], ["S", 0.3499, 0.835, 0.9969], ["S", 0.3489, 0.8324, 0.1222], ["Mo", 0.8495, 0.5005, 0.0603], ["S", 0.5204, 0.1697, 0.0007], ["S", 0.5156, 0.1672, 0.1239], ["Mo", 0.0163, 0.8339, 0.059], ["S", 0.6811, 0.498, 0.9985], ["S", 0.6832, 0.5028, 0.123], ["Mo", 0.0175, 0.335, 0.0605], ["S", 0.6826, 0.0021, 0.9972], ["S", 0.6823, 0.9983, 0.123], ["Sc", 0.0889, 0.7373, 0.4761], ["O", 0.9028, 0.7032, 0.4285], ["O", 0.5059, 0.8878, 0.4485], ["La", 0.1757, 0.4242, 0.6615], ["Sc", 0.327, 0.9156, 0.3334], ["O", 0.7655, 0.1014, 0.3836], ["O", 0.9176, 0.624, 0.5235], ["O", 0.9302, 0.2394, 0.6567], ["O", 0.0318, 0.2116, 0.5196], ["O", 0.5182, 0.0685, 0.5419], ["O", 0.2966, 0.19, 0.6525], ["Sc", 0.6747, 0.2621, 0.5386], ["O", 0.625, 0.668, 0.3174], ["La", 0.6869, 0.2258, 0.3315], ["Sc", 0.6256, 0.8006, 0.7356], ["O", 0.7264, 0.643, 0.8876], ["Sc", 0.9918, 0.8417, 0.7053], ["La", 0.9036, 0.0577, 0.5989], ["La", 0.4358, 0.423, 0.4678], ["O", 0.9875, 0.7898, 0.8449], ["O", 0.9517, 0.1124, 0.8091], ["Sc", 0.1681, 0.2365, 0.8145], ["O", 0.3653, 0.4854, 0.5999], ["Sc", 0.2971, 0.6205, 0.5577], ["Sc", 0.353, 0.2194, 0.3486], ["O", 0.1816, 0.3982, 0.8521], ["La", 0.2173, 0.9511, 0.8363], ["La", 0.3901, 0.0441, 0.4603], ["O", 0.1437, 0.3117, 0.7412], ["O", 0.6549, 0.9072, 0.6145], ["Sc", 0.0647, 0.8567, 0.2731], ["Sc", 0.8707, 0.584, 0.8637], ["O", 0.6779, 0.1139, 0.8525], ["O", 0.8518, 0.299, 0.7581], ["O", 0.0463, 0.5507, 0.4421], ["Sc", 0.8672, 0.1299, 0.4554], ["O", 0.2683, 0.7725, 0.5134], ["Sc", 0.9304, 0.1479, 0.7308], ["O", 0.8844, 0.9435, 0.3371], ["O", 0.3603, 0.8291, 0.8526], ["Sc", 0.7227, 0.6018, 0.3687], ["La", 0.8364, 0.8753, 0.8464], ["O", 0.183, 0.9961, 0.3322], ["La", 0.6376, 0.8528, 0.3752], ["O", 0.4572, 0.1072, 0.3747], ["La", 0.0218, 0.2108, 0.3364], ["La", 0.9408, 0.5695, 0.6096], ["O", 0.1049, 0.0765, 0.8774], ["O", 0.2779, 0.5195, 0.4823], ["O", 0.9494, 0.0009, 0.4368], ["O", 0.2643, 0.3263, 0.3139], ["O", 0.7613, 0.9808, 0.5126], ["O", 0.2815, 0.2107, 0.4251], ["La", 0.7897, 0.7626, 0.5093], ["O", 0.3823, 0.6451, 0.3705], ["O", 0.2355, 0.7972, 0.3979], ["Sc", 0.3557, 0.1332, 0.7219], ["La", 0.5842, 0.2704, 0.8329], ["O", 0.9307, 0.3495, 0.3078], ["Sc", 0.0672, 0.4004, 0.4906], ["O", 0.7996, 0.7747, 0.7524], ["Sc", 0.8301, 0.4777, 0.4569], ["O", 0.5255, 0.9471, 0.306], ["La", 0.4997, 0.3822, 0.6198], ["O", 0.6854, 0.6304, 0.5894], ["La", 0.2587, 0.5986, 0.8039], ["Sc", 0.0127, 0.8937, 0.3907], ["Sc", 0.9367, 0.5018, 0.7537], ["O", 0.0379, 0.2956, 0.4183], ["O", 0.6461, 0.6677, 0.4327], ["O", 0.4183, 0.791, 0.7442], ["O", 0.5087, 0.7123, 0.5361], ["O", 0.1891, 0.7737, 0.2822], ["O", 0.5607, 0.3393, 0.7077], ["O", 0.8357, 0.3027, 0.4897], ["O", 0.7832, 0.4472, 0.3776], ["O", 0.7828, 0.3874, 0.8889], ["Sc", 0.4265, 0.5213, 0.3287], ["Sc", 0.5514, 0.6937, 0.6163], ["O", 0.631, 0.3826, 0.492], ["O", 0.3211, 0.193, 0.795], ["O", 0.4067, 0.0128, 0.6644], ["O", 0.5003, 0.0929, 0.7677], ["Sc", 0.6914, 0.5578, 0.7305], ["O", 0.3401, 0.7056, 0.6316], ["La", 0.6571, 0.1652, 0.6869], ["O", 0.5059, 0.4257, 0.3741], ["O", 0.7113, 0.3404, 0.6106], ["O", 0.1017, 0.7992, 0.6423], ["O", 0.1817, 0.9226, 0.7413], ["O", 0.9306, 0.7189, 0.3244], ["Sc", 0.1268, 0.1059, 0.4899], ["O", 0.8721, 0.6034, 0.6968], ["O", 0.3265, 0.1943, 0.5294], ["O", 0.7075, 0.011, 0.7346], ["Sc", 0.5556, 0.96, 0.8045], ["O", 0.5542, 0.6144, 0.6939], ["O", 0.4886, 0.2291, 0.2826], ["O", 0.0284, 0.5453, 0.827], ["O", 0.4008, 0.1184, 0.891], ["La", 0.9107, 0.2872, 0.8618], ["O", 0.0899, 0.4868, 0.5715], ["Sc", 0.33, 0.7028, 0.4393], ["O", 0.1322, 0.5845, 0.7176], ["O", 0.0248, 0.961, 0.5534], ["O", 0.7629, 0.5028, 0.7949], ["Sc", 0.2893, 0.802, 0.6882], ["O", 0.9872, 0.9627, 0.2364], ["O", 0.9682, 0.0034, 0.6848], ["O", 0.6084, 0.8048, 0.8151], ["La", 0.0349, 0.5745, 0.3439], ["La", 0.2512, 0.0084, 0.5945], ["Sc", 0.5685, 0.9116, 0.5342], ["O", 0.1477, 0.9371, 0.4598], ["H", 0.944, 0.9615, 0.2027], ["H", 0.8787, 0.9156, 0.2994], ["H", 0.5172, 0.9083, 0.2705], ["H", 0.4816, 0.2572, 0.2466], ["H", 0.6437, 0.5986, 0.9096], ["H", 0.3801, 0.8305, 0.8907], ["H", 0.1544, 0.1055, 0.9112], ["H", 0.4356, 0.0944, 0.9225]]}, "structure_after_r2scan": {"lattice_angstrom": [[11.0, 0.0, 0.0], [-5.5, 9.526, 0.0], [0.0, 0.0, 24.829]], "sites_fractional": [["Mo", 0.2309, 0.6654, 0.0625], ["S", 0.8984, 0.3317, 0.9995], ["S", 0.8979, 0.3326, 0.1256], ["Mo", 0.3976, 0.9987, 0.0628], ["S", 0.0634, 0.6648, 0.9993], ["S", 0.0636, 0.6644, 0.1254], ["Mo", 0.2314, 0.1652, 0.0624], ["S", 0.8976, 0.8319, 0.9995], ["S", 0.8972, 0.831, 0.1256], ["Mo", 0.3975, 0.4986, 0.0626], ["S", 0.064, 0.1662, 0.0], ["S", 0.0656, 0.1667, 0.1249], ["Mo", 0.5645, 0.832, 0.0624], ["S", 0.2312, 0.4991, 0.9995], ["S", 0.2317, 0.4998, 0.1257], ["Mo", 0.5647, 0.3324, 0.0628], ["S", 0.2296, 0.9972, 0.0001], ["S", 0.2304, 0.9984, 0.1257], ["Mo", 0.7308, 0.665, 0.0627], ["S", 0.3981, 0.3321, 0.9994], ["S", 0.3976, 0.3319, 0.1254], ["Mo", 0.8979, 0.9984, 0.0628], ["S", 0.5645, 0.6649, 0.9996], ["S", 0.5641, 0.6654, 0.1254], ["Mo", 0.7321, 0.1651, 0.0628], ["S", 0.3978, 0.8325, 0.9995], ["S", 0.3978, 0.8318, 0.1254], ["Mo", 0.8967, 0.4981, 0.0622], ["S", 0.5666, 0.1661, 0.0007], ["S", 0.565, 0.1654, 0.1257], ["Mo", 0.0636, 0.8314, 0.0627], ["S", 0.7302, 0.4989, 0.9997], ["S", 0.7312, 0.4987, 0.1257], ["Mo", 0.065, 0.3333, 0.0628], ["S", 0.732, 0.9986, 0.9995], ["S", 0.7311, 0.998, 0.1257], ["Sc", 0.0705, 0.7376, 0.4778], ["O", 0.8873, 0.7012, 0.4279], ["O", 0.4812, 0.8789, 0.4473], ["La", 0.1633, 0.4217, 0.6598], ["Sc", 0.316, 0.9371, 0.3264], ["O", 0.7513, 0.1029, 0.3813], ["O", 0.9015, 0.6214, 0.5236], ["O", 0.9161, 0.2397, 0.6579], ["O", 0.0165, 0.2139, 0.5183], ["O", 0.511, 0.0712, 0.5391], ["O", 0.2805, 0.1947, 0.6545], ["Sc", 0.6626, 0.2664, 0.536], ["O", 0.6067, 0.6691, 0.3145], ["La", 0.6733, 0.2263, 0.3308], ["Sc", 0.6133, 0.7979, 0.7371], ["O", 0.718, 0.649, 0.8918], ["Sc", 0.9761, 0.8422, 0.7053], ["La", 0.8857, 0.06, 0.5969], ["La", 0.4251, 0.4311, 0.4658], ["O", 0.9847, 0.7916, 0.8522], ["O", 0.9429, 0.1117, 0.809], ["Sc", 0.1599, 0.2392, 0.8147], ["O", 0.3519, 0.4855, 0.5982], ["Sc", 0.2845, 0.6216, 0.555], ["Sc", 0.3346, 0.2209, 0.3505], ["O", 0.1697, 0.3983, 0.8535], ["La", 0.213, 0.9551, 0.8364], ["La", 0.3726, 0.0387, 0.4602], ["O", 0.1307, 0.315, 0.7427], ["O", 0.6405, 0.9097, 0.6121], ["Sc", 0.0412, 0.875, 0.2751], ["Sc", 0.8589, 0.5837, 0.8631], ["O", 0.6611, 0.1097, 0.8542], ["O", 0.8302, 0.2969, 0.7598], ["O", 0.0398, 0.5594, 0.4397], ["Sc", 0.8549, 0.1333, 0.4533], ["O", 0.2519, 0.7736, 0.5125], ["Sc", 0.9174, 0.1434, 0.7297], ["O", 0.8582, 0.9289, 0.3394], ["O", 0.3466, 0.8252, 0.8528], ["Sc", 0.7063, 0.6044, 0.366], ["La", 0.8303, 0.8763, 0.8448], ["O", 0.1595, 0.0043, 0.3356], ["La", 0.613, 0.8511, 0.3757], ["O", 0.4486, 0.1166, 0.3766], ["La", 0.0034, 0.2044, 0.3339], ["La", 0.9287, 0.5667, 0.6098], ["O", 0.1046, 0.0839, 0.8792], ["O", 0.264, 0.5229, 0.4802], ["O", 0.9452, 0.0136, 0.4348], ["O", 0.2479, 0.3245, 0.3122], ["O", 0.7457, 0.9774, 0.5081], ["O", 0.2695, 0.2156, 0.4268], ["La", 0.7681, 0.7578, 0.5101], ["O", 0.3597, 0.639, 0.3681], ["O", 0.2213, 0.8067, 0.391], ["Sc", 0.3435, 0.1388, 0.7227], ["La", 0.5714, 0.2681, 0.8315], ["O", 0.9181, 0.3526, 0.3058], ["Sc", 0.0532, 0.402, 0.4881], ["O", 0.7881, 0.7728, 0.754], ["Sc", 0.8167, 0.4806, 0.4541], ["O", 0.5105, 0.946, 0.3056], ["La", 0.4838, 0.3794, 0.6167], ["O", 0.6682, 0.6273, 0.5896], ["La", 0.2418, 0.5938, 0.8016], ["Sc", 0.9981, 0.8951, 0.3929], ["Sc", 0.921, 0.5007, 0.7518], ["O", 0.0246, 0.2987, 0.4157], ["O", 0.6305, 0.6679, 0.4304], ["O", 0.4058, 0.7865, 0.7439], ["O", 0.4985, 0.7101, 0.5351], ["O", 0.1708, 0.8002, 0.2751], ["O", 0.5486, 0.3349, 0.708], ["O", 0.8232, 0.3065, 0.4871], ["O", 0.7699, 0.4497, 0.3746], ["O", 0.7753, 0.3911, 0.8925], ["Sc", 0.4089, 0.521, 0.3254], ["Sc", 0.535, 0.6942, 0.6164], ["O", 0.6198, 0.3901, 0.4902], ["O", 0.3226, 0.207, 0.7978], ["O", 0.3903, 0.0133, 0.6659], ["O", 0.4775, 0.0829, 0.77], ["Sc", 0.6743, 0.5528, 0.7294], ["O", 0.3337, 0.7076, 0.6298], ["La", 0.6402, 0.1611, 0.6857], ["O", 0.4926, 0.4264, 0.3699], ["O", 0.6995, 0.338, 0.6094], ["O", 0.0917, 0.7982, 0.6448], ["O", 0.1595, 0.938, 0.7446], ["O", 0.9094, 0.7189, 0.3212], ["Sc", 0.1153, 0.1103, 0.4905], ["O", 0.8564, 0.6017, 0.6966], ["O", 0.3153, 0.1968, 0.532], ["O", 0.6939, 0.0086, 0.7359], ["Sc", 0.5429, 0.956, 0.8047], ["O", 0.5417, 0.6142, 0.694], ["O", 0.4292, 0.1638, 0.2813], ["O", 0.0117, 0.543, 0.8247], ["O", 0.397, 0.1211, 0.8972], ["La", 0.8963, 0.2877, 0.8562], ["O", 0.0786, 0.4874, 0.5707], ["Sc", 0.2995, 0.698, 0.4343], ["O", 0.1175, 0.5841, 0.7153], ["O", 0.0093, 0.9637, 0.5537], ["O", 0.7458, 0.503, 0.7958], ["Sc", 0.2788, 0.798, 0.6856], ["O", 0.9884, 0.0086, 0.2403], ["O", 0.9482, 0.0009, 0.683], ["O", 0.5978, 0.8011, 0.8166], ["La", 0.0199, 0.5833, 0.3396], ["La", 0.2315, 0.0099, 0.5964], ["Sc", 0.554, 0.9096, 0.5313], ["O", 0.1311, 0.937, 0.4612], ["H", 0.9997, 0.0543, 0.2061], ["H", 0.828, 0.8839, 0.3048], ["H", 0.5036, 0.9047, 0.2708], ["H", 0.4061, 0.1751, 0.2448], ["H", 0.6198, 0.5994, 0.8821], ["H", 0.3692, 0.8233, 0.8903], ["H", 0.1686, 0.1215, 0.9092], ["H", 0.4474, 0.0867, 0.918]]}, "definitions": "The barrier for holes is the channel's valence edge less the insulator's, and that for electrons is the insulator's conduction edge less the channel's. By our own rule, the glass's valence edge passes over one filled level for every 20 anions, which in oxides usually puts it 0.2 to 0.7 eV under the highest, and with nitrogen can put it further. Its conduction edge passes over up to as many empty levels that are spread over fewer than ten atoms.", "run_times": ["r²SCAN and HSE06 on the channel in our DFT code, 2 runs (3 to 12 atoms): 8 to 30 s each on 16 vCPUs (AMD EPYC, Intel Xeon).", "melt, quench and vibrations of the glass with PET-MAD, 6 runs (100 atoms): 1,692 to 2,012 s each on 4 vCPUs (AMD EPYC).", "r²SCAN relaxation of the glass in our DFT code, 6 runs (100 atoms): 200 to 399 s each on 16 vCPUs (AMD EPYC, Intel Xeon).", "levels of the glass in our DFT code, once with HSE06 and twice with dielectric-dependent PBE0, 6 runs (100 atoms): 235 to 506 s each on 16 vCPUs (AMD EPYC, Intel Xeon).", "melt and quench of the film with PET-MAD, 16 runs (122 atoms): 839 to 2,504 s each on 4 vCPUs (AMD EPYC, Intel Xeon).", "relaxation of the sheet on the film with PET-MAD and D3, 16 runs (158 atoms): 248 to 758 s each on 4 vCPUs (AMD EPYC, Intel Xeon).", "r²SCAN+rVV10 relaxation of the stack in our DFT code, 15 runs (158 atoms): 78 to 184 s each on 16 vCPUs (AMD EPYC, Intel Xeon).", "r²SCAN+rVV10 relaxation of the stack in our DFT code, with no result as it stopped with an error, 2 runs: 358 to 585 s each on 16 vCPUs (AMD EPYC)."]}